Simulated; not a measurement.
{"formula": "IrPt2Ge4", "space_group": "C2/m", "property": "Mössbauer parameters", "of": {"nucleus": "193Ir"}, "method": {"name": "r²SCAN", "program": "dft", "known_error": "These runs use's own PAW data, which differ from the ground state's."}, "notes": ["Spin–orbit coupling is left out, which can move the gradients at and beside Ir and Pt. In our tests it moved some heavy elements' by next to nothing, and Bi's in Bi₂Se₃ by over half."], "structure": {"cell": {"a": 12.179, "b": 3.471, "c": 6.26, "beta": 116.15}, "sites": [["Ir", "2a", 0, 0, 0], ["Pt", "4i", 0.2606, 0, 0.3058], ["Ge", "4i", 0.0874, 0, 0.4458], ["Ge", "4i", 0.3611, 0, 0.0334]], "relaxed_in": "r²SCAN", "starting_structure": "a calculated one from the Alexandria database"}, "values": {"sites": {"Ir": {"isomer_shift_mm_per_s": -0.28, "quadrupole_splitting_mm_per_s": 3.66, "Vzz_1e21_V_per_m2": 21.8, "asymmetry": 0.75, "Vzz_axis": "along b"}}}, "ground_state": {"method": "r²SCAN", "program": "dft", "energy_above_hull_meV_per_atom": 38, "magnetic_order": "none"}, "notes_on_the_results": {"notes": ["The parameters are for atoms at rest. Velocities are for the γ ray of 73 keV. The splitting has the sign of eQVzz, for the ground level's tabulated quadrupole moment Q of +751 mb (Stone, IAEA, INDC(NDS)-0833, 2021).", "By Löwdin's projections in the DFT code, Ir's d orbitals hold 8.13 electrons, and dxy + dx²−y² − (dxz + dyz)/2 − dz² is −0.07, with z along the axis of Vzz. These counts move charge from anions to cations, so they compare only between sites with like neighbours, and to about 0.03 electron. A positive imbalance makes Vzz more positive, but uneven p orbitals, which aren't counted, often outweigh it.", "The isomer shift is against Ir metal, from the density at the nucleus by a straight line that is fitted to the measured shifts of 7 sites. So few sites make the known error itself unsure, and five of them are complex ions, which we calculated in salts of our own choice."]}, "run_times": {"this_property": ["r²SCAN single point with electric field gradients (7 atoms, 3,645 k-points): 80 s on 16 vCPUs (Intel Xeon).", "r²SCAN single point with electric field gradients on a coarser k-mesh as a check (7 atoms, 1,600 k-points): 2.1 min on 4 vCPUs (Intel Xeon).", "r²SCAN single point (7 atoms, 768 k-points): 16 s on 16 vCPUs (AMD EPYC).", "Together these used 34 vCPU-minutes."]}}